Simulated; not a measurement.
{"material": "amorphous SiO₂/largely crystalline HfO₂ with an oxide layer of 50% Al and 50% Tm", "family": "dipole layers between amorphous silica and largely crystalline hafnia", "design": {"dopant": "Tm", "codopant": "Al", "share": 50}, "added_cations_1e14_per_cm2": {"Al": 3.63, "Tm": 3.63}, "method": "Learned potentials made this structure. NEP89 quenched the two films, and PET-MAD relaxed them, and then, with every mass set to 25 u, melted the middle of the stack at 5000 K, held it at 3200 K for 4.5 ps, cooled it to 1400 K in 9 ps and then to 100 K, and relaxed it. r²SCAN in our DFT code at 500 eV (PAW, Γ point, dipole correction) then relaxed it for up to 12 steps, towards 0.12 eV/Å. Atoms tagged 0 stayed where the potentials put them, and those tagged 2 moved as one body. The undoped stacks' and crystalline oxides' values were calculated beforehand in our DFT code, with the same PAW files. A threshold shift is the vacuum step of a blank, which is the same stack with a layer of HfO₂, less this stack's. The learned potential is poor for open 4f shells, so it melted Lu in place of Tm, and only the DFT relaxation tells the two apart. There Tm is trivalent, with its 4f electrons held in the core, so their levels are left out of the gap.", "check_against_measurements": "This method missed its check: for six elements, differences between mean shifts were 0.32 V off, where 0.25 was allowed and predicting no change gives 0.44. That supports a large change's direction, and not its size. The other quantities are unchecked. Measured with Al alone, in other stacks: +40 mV for each 10¹⁴/cm² (Suarez-Segovia et al., IEEE Electron Device Letters), and +0.12 V for 0.56 nm of its oxide (Zheng et al., IEEE Transactions on Electron Devices, 2022). No measured shift was compared for Tm.", "limits": "There is no silicon channel, gate metal or fixed charge, and the layer was put at the interface by hand. The potentials have no explicit long-range electrostatics. PET-MAD's energies favour large dipoles more than r²SCAN's do, so it probably exaggerates differences between layers. The slab's free faces can set its gap. The melt's height is fixed by an assumed volume for each oxide, which the added thickness mostly repeats.", "note": "This is one small glass. Its step scatters from glass to glass by 0.6 to 1.2 V, depending on the layer, so only the mean of many is a prediction. A state's shares are as our DFT code divides it among the atoms, and another division would give other shares.", "caution": "Some of these results are doubtful; see the notes after them.", "zero_of_the_shifts": "The blank only adds HfO₂ to HfO₂, which should shift nothing, yet its vacuum step lies 0.26 ± 0.05 V from that of the stack with no layer, for an unknown cause. So the zero of these shifts is unsure by about that much, and those from the blank were mostly more negative than the measured ones. This layer's mean shift is negative from the blank and positive from the stack with no layer, so the calculation doesn't show which way it moves a threshold.", "threshold_shift_of_all_cells_V": {"mean": -0.088, "standard_error": 0.086, "cells": 127, "mean_from_the_stack_with_no_layer": 0.173}, "r2SCAN": {"vacuum_step_hafnia_less_silica_eV": -0.716, "slab_gap_eV": 3.99, "highest_filled_state_shares": {"O": 0.95, "Si": 0.0, "Hf": 0.05, "Al": 0.0, "Tm": 0.0}, "lowest_empty_state_shares": {"O": 0.4, "Si": 0.01, "Hf": 0.58, "Al": 0.0, "Tm": 0.0}, "threshold_shift_V": -0.902, "largest_force_left_eV_per_angstrom": 0.064, "dopants": {"Al": {"effective_coordination_number": 3.86, "oxygen_bond_angstrom": 1.773, "share_of_its_oxygens_on_Si": 0.27, "share_of_its_oxygens_on_Hf": 0.6}, "Tm": {"effective_coordination_number": 4.5, "oxygen_bond_angstrom": 2.154, "share_of_its_oxygens_on_Si": 0.72, "share_of_its_oxygens_on_Hf": 0.33}}, "Si_O_Si_bridges": 38, "oxygens_on_one_Si": 20, "O_O_bonds": 0}, "structure_from_the_learned_potentials": {"cell_angstrom": [10.5, 10.5, 29.0], "elements": "O O O O Si O Si O O O O O Si O O Si Si Si O Si Si O O O Si O Si O O Si O O O Si O O O O O Si Si O O Si O O O O O Si Si O O O O O O Si Si O Si O O O Si Si O O Si O O Si O O Hf Hf O O O O O O O O O Hf Hf O Hf O Hf Hf Hf Hf O O Hf O Hf O O O O O O O O Hf Hf O Hf Hf Hf O O O Hf O O O O O O Hf O Hf O O O O O O Hf Hf O O O Hf O O O O Hf Hf O Al O O O Al Tm O O Tm O O O O Tm O Al Al O Tm", "tags": "10110000110111101011100100001110110111110001000101110100000011100101001011211212112221121211122221221211121222221122222121121111121221211112221211111111111111111111", "positions_angstrom": [[5.106, 6.154, 10.308], [8.443, 6.073, 7.917], [5.183, 3.632, 11.084], [7.201, 4.867, 15.091], [9.724, 2.888, 8.398], [2.887, 0.908, 8.102], [4.263, 3.494, 7.07], [10.034, 6.24, 5.907], [0.771, 9.05, 10.259], [4.881, 8.845, 15.512], [4.219, 4.968, 6.404], [9.665, 6.323, 10.548], [3.475, 1.795, 9.33], [2.471, 2.0, 10.543], [0.418, 4.68, 12.406], [7.697, 0.242, 5.928], [9.954, 0.145, 16.346], [8.454, 5.959, 6.284], [8.87, 0.238, 11.794], [5.494, 2.015, 11.187], [4.926, 7.318, 16.02], [3.634, 6.554, 8.265], [2.22, 6.694, 6.101], [0.84, 4.69, 14.977], [1.938, 1.7, 7.016], [7.77, 4.581, 5.693], [6.352, 8.117, 6.187], [4.83, 7.526, 6.043], [7.476, 4.963, 10.183], [8.173, 0.985, 10.534], [1.229, 2.52, 13.365], [3.028, 2.708, 6.314], [8.915, 8.728, 9.004], [8.846, 5.478, 9.398], [8.655, 2.882, 7.211], [9.167, 1.829, 9.558], [4.616, 7.085, 17.555], [4.83, 1.365, 12.509], [7.106, 2.008, 11.206], [0.197, 3.686, 13.826], [7.491, 9.409, 8.571], [9.236, 10.458, 5.484], [0.541, 7.594, 8.002], [1.85, 8.499, 11.356], [6.641, 9.567, 5.455], [3.904, 3.24, 8.663], [10.012, 4.357, 9.033], [7.183, 10.295, 9.918], [6.643, 8.289, 7.77], [3.56, 6.465, 9.868], [6.036, 5.051, 10.988], [3.13, 7.896, 10.567], [7.672, 0.173, 7.562], [9.402, 6.515, 13.298], [0.144, 10.117, 7.769], [0.609, 8.67, 5.6], [5.844, 3.1, 6.899], [0.024, 8.908, 8.85], [0.727, 7.261, 6.401], [7.322, 1.73, 5.376], [10.298, 6.208, 12.031], [1.783, 6.976, 15.861], [2.536, 5.361, 10.372], [1.306, 0.767, 5.844], [0.179, 10.134, 6.139], [7.358, 5.782, 16.38], [0.671, 2.4, 7.817], [6.164, 5.414, 12.598], [3.73, 6.478, 6.668], [7.495, 7.1, 5.641], [4.887, 1.231, 9.912], [7.357, 3.101, 6.282], [7.852, 0.274, 19.068], [10.198, 2.033, 19.91], [7.471, 7.203, 23.196], [1.052, 3.68, 19.515], [7.982, 7.075, 19.368], [8.619, 1.954, 23.624], [4.397, 3.236, 17.674], [8.945, 3.705, 21.811], [6.904, 8.58, 17.821], [10.157, 3.846, 17.972], [3.368, 5.45, 23.622], [0.971, 3.701, 21.618], [0.932, 8.953, 23.577], [1.164, 7.386, 19.564], [7.58, 2.782, 15.298], [8.62, 8.952, 23.624], [8.758, 1.989, 18.396], [6.219, 3.706, 21.612], [8.689, 5.252, 18.82], [1.407, 0.273, 19.381], [0.625, 5.818, 16.827], [7.471, 3.704, 23.198], [3.374, 8.957, 23.621], [6.178, 8.955, 23.566], [4.81, 8.956, 22.091], [2.507, 0.344, 17.73], [10.062, 8.954, 22.102], [3.373, 1.954, 23.62], [10.418, 7.435, 17.958], [3.69, 3.704, 21.803], [0.562, 10.5, 15.246], [5.093, 5.432, 19.897], [9.208, 3.222, 14.136], [3.695, 7.204, 21.811], [5.613, 0.284, 17.586], [4.81, 1.956, 22.091], [7.474, 0.202, 23.198], [0.929, 1.955, 23.579], [10.062, 1.955, 22.103], [2.224, 3.702, 23.201], [8.816, 8.837, 18.482], [5.312, 1.814, 19.837], [8.943, 7.207, 21.806], [6.174, 5.455, 23.568], [2.224, 7.204, 23.202], [6.221, 7.202, 21.61], [0.973, 7.207, 21.617], [7.836, 3.578, 19.438], [3.694, 0.206, 21.804], [2.268, 8.939, 19.563], [6.661, 7.152, 15.766], [2.228, 0.203, 23.203], [2.24, 2.16, 19.484], [5.879, 7.276, 19.192], [3.424, 4.588, 13.232], [7.478, 9.154, 14.102], [10.193, 8.908, 20.01], [0.926, 5.458, 23.57], [1.743, 5.51, 18.51], [8.616, 5.456, 23.621], [4.807, 5.453, 22.093], [5.736, 3.674, 19.06], [6.178, 1.957, 23.565], [7.198, 2.841, 17.227], [8.933, 5.846, 16.761], [4.016, 1.366, 17.185], [5.293, 9.06, 19.926], [8.946, 0.204, 21.812], [0.972, 0.203, 21.622], [6.221, 0.203, 21.611], [6.68, 9.626, 16.023], [10.058, 5.457, 22.097], [6.56, 0.976, 15.008], [6.053, 0.173, 19.522], [5.632, 3.214, 14.418], [6.699, 5.41, 17.816], [8.824, 9.45, 16.444], [5.046, 4.776, 13.885], [7.416, 6.973, 13.511], [3.68, 1.193, 15.135], [10.246, 5.471, 20.058], [2.348, 3.751, 11.594], [2.164, 9.538, 12.514], [7.438, 7.998, 11.756], [1.164, 7.16, 12.181], [10.324, 0.163, 17.973], [1.966, 0.588, 13.895], [9.1, 1.544, 16.315], [7.885, 9.476, 12.434], [5.101, 1.583, 14.192], [4.431, 6.224, 14.885], [2.254, 6.186, 14.051]]}, "structure_after_r2SCAN": {"cell_angstrom": [10.5, 10.5, 29.0], "elements": "O O O O Si O Si O O O O O Si O O Si Si Si O Si Si O O O Si O Si O O Si O O O Si O O O O O Si Si O O Si O O O O O Si Si O O O O O O Si Si O Si O O O Si Si O O Si O O Si O O Hf Hf O O O O O O O O O Hf Hf O Hf O Hf Hf Hf Hf O O Hf O Hf O O O O O O O O Hf Hf O Hf Hf Hf O O O Hf O O O O O O Hf O Hf O O O O O O Hf Hf O O O Hf O O O O Hf Hf O Al O O O Al Tm O O Tm O O O O Tm O Al Al O Tm", "tags": "10110000110111101011100100001110110111110001000101110100000011100101001011211212112221121211122221221211121222221122222121121111121221211112221211111111111111111111", "positions_angstrom": [[5.196, 6.208, 10.237], [8.443, 6.073, 7.917], [5.217, 3.682, 11.02], [7.394, 5.099, 14.919], [9.724, 2.888, 8.398], [2.887, 0.908, 8.102], [4.263, 3.494, 7.07], [10.034, 6.24, 5.907], [0.845, 9.139, 10.201], [5.139, 9.074, 15.339], [4.219, 4.968, 6.404], [9.761, 6.388, 10.454], [3.49, 1.785, 9.328], [2.52, 1.995, 10.563], [0.655, 4.814, 12.245], [7.697, 0.242, 5.928], [10.262, 0.407, 16.05], [8.454, 5.959, 6.284], [8.986, 0.265, 11.669], [5.501, 2.059, 11.188], [5.211, 7.558, 15.862], [3.634, 6.554, 8.265], [2.22, 6.694, 6.101], [1.132, 4.949, 14.775], [1.938, 1.7, 7.016], [7.77, 4.581, 5.693], [6.352, 8.117, 6.187], [4.83, 7.526, 6.043], [7.54, 4.948, 10.143], [8.18, 1.02, 10.505], [1.517, 2.728, 13.298], [3.028, 2.708, 6.314], [8.918, 8.74, 9.008], [8.895, 5.503, 9.381], [8.655, 2.882, 7.211], [9.141, 1.869, 9.537], [4.964, 7.332, 17.406], [4.771, 1.527, 12.548], [7.106, 1.988, 11.259], [0.468, 3.906, 13.686], [7.491, 9.409, 8.571], [9.236, 10.458, 5.484], [0.541, 7.594, 8.002], [1.976, 8.632, 11.257], [6.641, 9.567, 5.455], [3.904, 3.24, 8.663], [10.012, 4.357, 9.033], [7.18, 10.312, 9.917], [6.643, 8.289, 7.77], [3.647, 6.557, 9.857], [6.111, 5.095, 10.924], [3.266, 8.03, 10.474], [7.672, 0.173, 7.562], [9.559, 6.592, 13.17], [0.144, 10.117, 7.769], [0.609, 8.67, 5.6], [5.844, 3.1, 6.899], [0.024, 8.908, 8.85], [0.727, 7.261, 6.401], [7.322, 1.73, 5.376], [10.463, 6.302, 11.909], [2.158, 7.228, 15.619], [2.628, 5.502, 10.444], [1.306, 0.767, 5.844], [0.179, 10.134, 6.139], [7.687, 6.031, 16.179], [0.671, 2.4, 7.817], [6.31, 5.486, 12.49], [3.73, 6.478, 6.668], [7.495, 7.1, 5.641], [4.914, 1.249, 9.919], [7.357, 3.101, 6.282], [8.251, 0.592, 18.789], [10.718, 2.31, 19.598], [7.972, 7.51, 22.901], [1.535, 3.96, 19.189], [8.423, 7.37, 19.106], [9.119, 2.26, 23.328], [4.837, 3.625, 17.396], [9.446, 4.011, 21.516], [7.28, 8.883, 17.609], [10.605, 4.163, 17.691], [3.869, 5.756, 23.326], [1.472, 4.007, 21.323], [1.433, 9.259, 23.281], [1.591, 7.641, 19.268], [7.859, 3.004, 15.099], [9.121, 9.258, 23.329], [9.186, 2.279, 18.143], [6.72, 4.012, 21.316], [9.135, 5.554, 18.566], [1.757, 0.452, 19.062], [0.984, 6.072, 16.566], [7.972, 4.01, 22.902], [3.875, 9.263, 23.325], [6.679, 9.261, 23.27], [5.311, 9.262, 21.795], [2.814, 0.388, 17.448], [10.563, 9.26, 21.806], [3.874, 2.26, 23.324], [10.767, 7.673, 17.686], [4.191, 4.01, 21.508], [0.871, 10.751, 14.96], [5.547, 5.723, 19.656], [9.462, 3.482, 13.95], [4.195, 7.51, 21.516], [5.904, 0.573, 17.372], [5.311, 2.262, 21.795], [7.975, 0.509, 22.902], [1.43, 2.261, 23.283], [10.562, 2.261, 21.808], [2.724, 4.008, 22.905], [9.216, 9.127, 18.19], [5.681, 2.096, 19.516], [9.444, 7.513, 21.51], [6.674, 5.761, 23.273], [2.724, 7.51, 22.906], [6.721, 7.508, 21.314], [1.474, 7.513, 21.322], [8.325, 3.868, 19.183], [4.194, 0.513, 21.508], [2.699, 9.171, 19.347], [6.953, 7.394, 15.622], [2.729, 0.509, 22.907], [2.742, 2.435, 18.88], [6.306, 7.564, 18.98], [3.674, 4.741, 13.214], [7.583, 9.26, 13.869], [10.658, 9.244, 19.69], [1.427, 5.764, 23.274], [2.18, 5.784, 18.218], [9.117, 5.763, 23.325], [5.308, 5.76, 21.797], [6.182, 3.981, 18.756], [6.678, 2.263, 23.269], [7.571, 3.123, 17.034], [9.275, 6.074, 16.467], [4.249, 1.691, 17.269], [5.724, 9.365, 19.67], [9.447, 0.51, 21.516], [1.473, 0.509, 21.326], [6.722, 0.509, 21.316], [6.948, 9.857, 15.808], [10.558, 5.763, 21.801], [6.886, 1.177, 14.804], [6.462, 0.464, 19.214], [5.926, 3.377, 14.265], [7.103, 5.687, 17.64], [9.125, 9.723, 16.141], [5.287, 4.938, 13.867], [7.564, 7.052, 13.372], [3.954, 1.491, 15.192], [10.72, 5.761, 19.768], [2.645, 3.806, 11.585], [2.389, 9.634, 12.409], [7.56, 7.993, 11.56], [1.274, 7.32, 12.054], [10.658, 0.398, 17.67], [2.397, 0.805, 13.723], [9.444, 1.826, 16.069], [7.974, 9.489, 12.206], [5.332, 1.775, 14.191], [4.743, 6.467, 14.719], [2.572, 6.454, 13.801]]}, "notes_on_the_results": {"known_limit": "Where our DFT code holds a lanthanide's 4f shell in the core, it uses pslibrary's PAW files with an added f projector. That projector was set by agreement with VASP, so a repeat in VASP isn't wholly independent. "}, "run_times": ["melt and quench of 2 cells with the learned potential PET-MAD, 64 runs (164 atoms): 3,037 to 5,929 s each on 4 vCPUs (AMD EPYC, Intel Xeon).", "r²SCAN relaxation in our DFT code, 127 runs (164 atoms): 94 to 840 s each on 16 vCPUs (AMD EPYC, Intel Xeon).", "HSE06 single point in our DFT code, 4 runs (164 atoms): 530 to 1,198 s each on 16 vCPUs (AMD EPYC, Intel Xeon)."]}